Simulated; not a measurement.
{"formula": "MnTiO3", "space_group": "R-3", "property": "the electronic and static permittivities, Born charges and optical vibrations at Γ", "method": {"name": "the dielectric response, starting from the crystal as relaxed in r²SCAN+D3", "program": "our DFT code", "run_in": "PBEsol+U", "as_run": ["Perturbation theory here doesn't take r²SCAN+D3 with spin, so the crystal was relaxed again in PBEsol+U, with a U of 3.9 eV on Mn. Its cell is then 0.3% smaller, and its gap on the k-mesh is 2.59 eV."], "in_general": "Perturbation theory gives the electronic permittivity and Born charges, without dispersion corrections. Where it can't take the ground state's functional, the crystal is relaxed in another. Harmonic vibrations give the ions' part. Against measurements, r²SCAN's electronic permittivity was typically 5% off (HSE06's 2%), at worst 31% high or 66% low, and the top frequency 3%. Across 120 crystals, r²SCAN's static permittivity was typically 4% off below 20, and 21% above. Our DFT code gives the electrons' response and force constants. A repeat uses VASP. Our own scripts take slopes where VASP gives only forces or Berry phases, impose symmetry and sum rules, find the modes, and apply Gonze and Lee's formulas.", "caveats": ["In our tests on other crystals, without a U, PBEsol's electronic permittivity was typically 10% above measurement, and more at narrow gaps."]}, "notes": ["Our DFT code calculated the response to a field and the vibrations at Γ by perturbation theory in PBEsol+U, for the relaxed crystal, in its magnetic order."], "caution": "Some of these results are doubtful; see the notes after them.", "values": {"electronic_permittivity": 5.94, "static_permittivity": 23.2, "refractive_index": 2.437, "birefringence": 0.207, "lowest_optical_vibration_at_Γ_in_cm⁻¹": 160, "highest_vibration_at_Γ_without_the_longitudinal_shift_in_cm⁻¹": 669, "highest_vibration_at_Γ_with_the_longitudinal_shift_in_cm⁻¹": 730}, "structure": {"cell": {"a": 5.136, "c": 14.277}, "sites": [["Mn", "6c", 0, 0, 0.1378], ["Ti", "6c", 0, 0, 0.3526], ["O", "18f", 0.014, 0.3755, 0.9228]], "relaxed_in": "r²SCAN+D3", "starting_structure": "a measured one from the Crystallography Open Database"}, "notes_on_the_results": {"notes": ["Perturbation theory here doesn't take r²SCAN+D3 with spin, so the crystal was relaxed again in PBEsol+U, with a U of 3.9 eV on Mn. Its cell is then 0.3% smaller, and its gap on the k-mesh is 2.59 eV. In our tests on other crystals, without a U, PBEsol's electronic permittivity was typically 10% above measurement, and more at narrow gaps.", "Electronic permittivity ε∞, with the ions held: 6.27 in the plane of a and b and 5.28 along c, with a mean of 5.94. Well below the gap and above the vibrations, the mean gives a refractive index of 2.437, and the birefringence is 0.207, with the lower index for a field along c.", "Born charges in e, as means over directions: Mn +2.67, Ti +4.98 (principal values +3.40, +5.76 and +5.76), O −2.55 (principal values −3.84, −2.44 and −1.36).", "Static permittivity, with the ions free and the cell held: 26.1 in the plane of a and b and 17.3 along c, with a mean of 23.2. Of the 17.2 that the ions add to the mean, 6.75 comes from the vibration at 276 cm⁻¹ (kinetic energy 72% O and 23% Ti), 3.01 from that at 215 cm⁻¹ (54% Mn and 42% O) and 2.35 from that at 394 cm⁻¹ (92% O). The lowest vibration that adds 0.1 or more is at 203 cm⁻¹ (57% Mn, 24% Ti and 19% O), and adds 2.02. The polar vibrations' mean frequency, weighted by what each adds and taken over inverse squares, is 274 cm⁻¹.", "Optical vibrations at Γ, without the longitudinal shift, run from 160 to 669 cm⁻¹, and number 27. The lowest one's kinetic energy is 89% Mn, and the highest one's 99% O. With the field that a long polar wave brings, the highest frequency in any direction is 730 cm⁻¹, and that vibration's kinetic energy is 69% O and 29% Ti."], "on_the_method": {"caveats": ["D3's coefficients change steeply with this crystal's size, which may have given it a false cell, energy, modulus or magnetic order."]}}, "run_times": {"this_calculation": ["Our DFT code, PBEsol+U single point, 2 runs (10 atoms, spin-polarised): 5 s (98 k-points) and 22 s (432 k-points) on 4 vCPUs (AMD EPYC).", "Our DFT code, PBEsol+U relaxation (10 atoms, 98 k-points, spin-polarised, 8 steps): 28 s on 4 vCPUs (AMD EPYC).", "Our DFT code, PBEsol+U single point with band energies (10 atoms, 432 k-points, bands at 92 k-points, spin-polarised): 18 s on 16 vCPUs (AMD EPYC).", "Our DFT code, PBEsol+U single point with band energies, 2 runs (10 atoms, 432 k-points, spin-polarised): 28 s (bands at 52 k-points) and 71 s (bands at 37 k-points) on 4 vCPUs.", "Our DFT code, PBEsol+U DFPT Γ-point phonons, permittivity and Born charges with their ground state (10 atoms, 162 k-points, spin-polarised): 2.8 min on 16 vCPUs (AMD EPYC).", "Together these used 60 vCPU-minutes."]}}